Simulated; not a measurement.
{"series": "Guests making the same hops into vacancies of amorphous Ru₈₀P₂₀, in which only the guest changes", "guest": "Si", "host": "amorphous Ru₈₀P₂₀", "what": "One Si atom on a site of Ru, hopping into a vacancy of that site's element beside it. A real glass needn't diffuse by vacancies, which can close up, above all when it's warm.", "method": "Plane-wave PAW DFT in our DFT code, in neutral cells at the host's own lattice, with a Gaussian smearing of 0.1 eV and no vibrational terms. r²SCAN relaxed the atoms to about 0.025 eV/Å, and ran climbing-image elastic bands to 0.06, at the one k-point (¼, ¼, ¼) and without the program's default test that a top has only one unstable direction. Its energies are single points with a search for lower electronic states, on a shifted 2×2×2 mesh, with a smooth cutoff centred on 510 eV, and are extrapolated to no smearing. PBEsol and RPBE have the same structures, scaled to the host's volume in that functional, with no relaxation or search of their own, so a very low barrier can come out negative. They start from r²SCAN's state, or for a foreign guest from V to Ni afresh, with a moment on it.", "search": "The learned potential PET-MAD-S 1.6 tried 96 random vacancies, each with up to three of its nearest like atoms. 89 stayed open at both ends of a hop with a barrier, and each took its easiest such hop. r²SCAN ran 12 of them for the host's own atom, and these are among those that it confirmed. So they aren't a fair sample of all its sites, and probably favour that atom over a guest. A guest starts from that atom's band. The potential also relaxed three bowed paths for it, and r²SCAN ran the lowest that went another way, if that was about as low. Other neighbours' hops, and the vacancy's way back round the guest, weren't tried.", "definitions": "The substitution energy is that of exchanging a host atom for the guest, with both elements as reservoirs. It and the binding count from any lower state to which the host relaxed once its atom was put back (host_settled_by_eV). A vacancy's formation energy is against its own element too. The binding is positive where the guest makes the vacancy cheaper to form. The barrier is the path's top over its start. The activation over the host's own atom is the guest's barrier, less that atom's on the same hop and less the binding. An element's reference is its crystal, relaxed in each functional: diamond-type Si; hexagonal close-packed Ru. A rate is (kT/h) exp(−barrier/kT), with that prefactor assumed, for a guest that is already at the start. It ignores the hop back, and so is no rate of diffusion. Neighbours lie within 0.45 Å of the sum of the two covalent radii. Charges and volumes are Bader's, and are null where the program warned of unstable basins at or beside the guest, and for Be, whose charges proved erratic. Moments are Hirshfeld's, and in a host that is otherwise no magnet a small one on the cell alone may be an artefact. atoms_near lists those within 3.6 Å of the guest, by their x, y and z from it in Å. band is at the one k-point, and gives each image's distance of the guest from its start in Å, and its energy in eV. Of the other bands, an unfinished one was usually stopped as too high, so its top is no saddle, and one to no well ends under 0.05 eV below its top. band's_warnings are the program's own codes. estimated_change_at_a_relaxed_volume_eV comes from the pressures and the bulk modulus, and isn't included in any value.", "lab_check": "This missed its check. In 16 cases in Pd–Cu–Si and Fe–Ni–B glasses, changes between guests in the main method's mean activation over the host's own atom were set against those in measured activation energies of diffusion (as tabulated by Faupel et al., Rev. Mod. Phys., 2003). They were off by a mean of 0.92 eV, or 105% of their measured size, and 20 of the 45 over 0.3 eV had the right sign. No barrier, binding, substitution energy or vacancy's energy was checked by itself.", "known_errors": "Sites differ, and one guest's barriers in one host scatter by a median 60% of their mean. A missed path leaves a barrier too high. Twice as many bowed paths from another seed moved 48 barriers by a mean of 0.000 eV (0.0% of their mean size). Going from the one k-point to the mesh moved 1309 barriers of voids and vacancies by a mean of 0.05 eV (5% of their mean size), and a 3×3×3 mesh then moved 16 voids' barriers by a mean of 0.02 eV (1% of their mean size). VASP's r²SCAN, on the same structures, differed from 23 barriers by a mean of 0.005 eV (0.5% of their mean size). The test of a top's order left 13 voids' barriers unchanged, 12 of them in metallic glasses. Three more, in trial cells of nitrides, gave no comparison, as the repeat found a lower start. No larger cell was tried.", "the_host": {"cells": "3 periodic cells with no surface, chosen from four or five for a low energy and no strong Bragg peak, though so small a cell can be partly ordered or demixed. Learned potentials quenched them from the melt (NEP89, under 1 GPa, at about 2 and 40 K/ps). The learned PET-MAD-S 1.6 annealed each briefly and kept whichever of 500 or more local disturbances, swaps of unlike atoms among them, lowered it, and r²SCAN relaxed it to about zero stress. Such a glass can still settle further, and a deposited film can be more porous, less pure or crystalline.", "atoms_in_a_cell": {"P": 20, "Ru": 80}, "in_r²SCAN_without_spin": {"density_g_cm3": 10.66, "one_cell's_rough_bulk_modulus_GPa": 290, "states_at_the_Fermi_level_per_eV_and_atom": 0.82, "mean_Bader_charges_e": {"P": -0.18, "Ru": 0.04}}}, "over_the_hops": {"on_Ru_sites": {"substitution_energy_eV": {"count": 4, "mean": {"r²SCAN": -1.14, "PBEsol": -1.26, "RPBE": -1.07}, "r²SCAN's_range": [-1.62, -0.68], "r²SCAN's_standard_error": 0.19, "methods'_agreement_beyond_0.05_eV": {"on_each_member's_sign": {"agree": 4, "disagree": 0}, "on_each_pair's_order": {"agree": 6, "disagree": 0}}}, "binding_to_the_vacancy_eV": {"count": 4, "mean": {"r²SCAN": 0.15, "PBEsol": 0.18, "RPBE": 0.15}, "r²SCAN's_range": [-0.05, 0.5], "r²SCAN's_standard_error": 0.12, "methods'_agreement_beyond_0.05_eV": {"on_each_member's_sign": {"agree": 2, "disagree": 0, "too_close_to_tell": 2}, "on_each_pair's_order": {"agree": 6, "disagree": 0}}}, "barrier_eV": {"count": 4, "mean": {"r²SCAN": 0.68, "PBEsol": 0.61, "RPBE": 0.61}, "r²SCAN's_range": [0.31, 1.11], "r²SCAN's_standard_error": 0.21, "methods'_agreement_beyond_0.05_eV": {"on_each_member's_sign": {"agree": 4, "disagree": 0}, "on_each_pair's_order": {"agree": 5, "disagree": 0, "too_close_to_tell": 1}}}, "activation_over_the_host's_own_atom_eV": {"count": 4, "mean": {"r²SCAN": -0.45, "PBEsol": -0.53, "RPBE": -0.46}, "r²SCAN's_range": [0.59], "r²SCAN's_standard_error": 0.38, "methods'_agreement_beyond_0.05_eV": {"on_each_member's_sign": {"agree": 4, "disagree": 0}, "on_each_pair's_order": {"agree": 6, "disagree": 0}}}}}, "hops": [{"hop": 1, "cell": 1, "between_sites_of": "Ru", "barrier_eV": {"r²SCAN": 0.95, "PBEsol": 0.84, "RPBE": 0.83}, "end_over_start_eV": {"r²SCAN": 0.89, "PBEsol": 0.78, "RPBE": 0.78}, "substitution_energy_eV": {"r²SCAN": -1.09, "PBEsol": -1.15, "RPBE": -1.0}, "binding_to_the_vacancy_eV": {"r²SCAN": 0.5, "PBEsol": 0.43, "RPBE": 0.47}, "activation_over_the_host's_own_atom_eV": {"PBEsol": -1.38, "RPBE": -1.21}, "barrier_of_the_host's_own_atom_eV": {"PBEsol": 1.78, "RPBE": 1.57}, "vacancy's_formation_energy_with_no_guest_eV": {"r²SCAN": 1.56, "PBEsol": 1.79, "RPBE": 1.5}, "log10_of_the_hop's_rate_per_s": {"100 °C": {"r²SCAN": 0.0, "PBEsol": 1.5, "RPBE": 1.6, "spread": 1.6}, "400 °C": {"r²SCAN": 6.0, "PBEsol": 6.9, "RPBE": 6.9, "spread": 0.9}}, "in_r²SCAN": {"with_no_vacancy": {"distance_from_the_site_Å": 0.4, "neighbours": {"P": {"count": 1, "shortest_Å": 2.61, "mean_Å": 2.61}, "Ru": {"count": 9, "shortest_Å": 2.49, "mean_Å": 2.62}}, "charge_e": 0.58, "volume_Å³": 11.3, "moment_μB": 0.0}, "at_the_start": {"neighbours": {"P": {"count": 1, "shortest_Å": 2.59, "mean_Å": 2.59}, "Ru": {"count": 8, "shortest_Å": 2.45, "mean_Å": 2.58}}, "charge_e": 0.59, "volume_Å³": 11.7, "moment_μB": 0.0, "atoms_near": "Ru -1.30 1.86 0.91; Ru 1.98 -1.46 0.21; Ru -2.39 -0.67 0.07; Ru -0.41 -2.30 0.91; Ru 1.48 0.63 1.98; Ru -0.51 2.03 -1.53; P 0.99 -1.46 -1.90; Ru -1.03 -0.43 -2.40; Ru -1.13 -0.05 2.71; Ru 3.15 1.05 -0.18; Ru 1.73 1.98 -2.29; P 0.22 2.39 2.66"}, "at_the_top": {"neighbours": {"Ru": {"count": 7, "shortest_Å": 2.41, "mean_Å": 2.57}}, "charge_e": 0.56, "volume_Å³": 12.3, "moment_μB": 0.0, "atoms_near": "Ru -1.85 -0.08 -1.55; Ru 2.10 -1.20 -0.13; Ru 0.74 -0.12 -2.35; Ru 0.39 -1.44 2.02; Ru -2.36 -0.27 0.96; Ru 2.20 1.48 -0.39; P 0.44 2.68 0.46; P -0.94 0.26 2.74; Ru -1.86 2.25 0.08; Ru 2.29 0.44 2.01; Ru 0.14 2.59 -1.90"}, "moving_most_across_the_top": "the guest", "at_the_end": {"neighbours": {"Ru": {"count": 7, "shortest_Å": 2.42, "mean_Å": 2.54}}, "charge_e": 0.57, "volume_Å³": 12.0, "moment_μB": 0.0}, "jump_Å": 2.49, "neighbours_left_behind": 6, "other_atoms_that_moved_over_1_Å": [], "band": [[0.0, 0.0], [0.1, 0.02], [0.6, 0.28], [0.9, 0.4], [1.3, 0.58], [1.8, 0.88], [2.2, 0.99], [2.4, 1.01], [2.5, 0.96]], "moved_with_spin": false, "rise_in_the_cell's_pressure_from_start_to_top_GPa": -0.02, "estimated_change_at_a_relaxed_volume_eV": {"barrier": 0.0}}}, {"hop": 2, "cell": 1, "between_sites_of": "Ru", "barrier_eV": {"r²SCAN": 1.11, "PBEsol": 0.95, "RPBE": 0.99}, "end_over_start_eV": {"r²SCAN": 0.78, "PBEsol": 0.67, "RPBE": 0.67}, "substitution_energy_eV": {"r²SCAN": -1.62, "PBEsol": -1.74, "RPBE": -1.51}, "binding_to_the_vacancy_eV": {"r²SCAN": -0.05, "PBEsol": -0.03, "RPBE": -0.05}, "activation_over_the_host's_own_atom_eV": {"r²SCAN": 0.59, "PBEsol": 0.49, "RPBE": 0.54}, "barrier_of_the_host's_own_atom_eV": {"r²SCAN": 0.57, "PBEsol": 0.5, "RPBE": 0.5}, "vacancy's_formation_energy_with_no_guest_eV": {"r²SCAN": 1.53, "PBEsol": 1.74, "RPBE": 1.46}, "log10_of_the_hop's_rate_per_s": {"100 °C": {"r²SCAN": -2.2, "PBEsol": 0.1, "RPBE": -0.4, "spread": 2.3}, "400 °C": {"r²SCAN": 4.8, "PBEsol": 6.0, "RPBE": 5.8, "spread": 1.2}}, "in_r²SCAN": {"with_no_vacancy": {"distance_from_the_site_Å": 0.1, "neighbours": {"Ru": {"count": 10, "shortest_Å": 2.44, "mean_Å": 2.62}}, "charge_e": 0.54, "volume_Å³": 11.2, "moment_μB": 0.0}, "at_the_start": {"neighbours": {"Ru": {"count": 8, "shortest_Å": 2.45, "mean_Å": 2.63}}, "charge_e": 0.45, "volume_Å³": 13.7, "moment_μB": 0.0, "cell's_moment_μB": 1.0, "atoms_near": "Ru -1.89 1.52 -0.34; Ru 1.53 0.38 1.99; Ru 0.13 1.38 -2.18; Ru 0.63 -2.05 1.49; Ru -1.14 -0.33 2.33; Ru -0.65 -2.50 -0.84; Ru -0.40 2.21 1.61; Ru -1.75 -0.42 -2.10; Ru 1.70 2.48 -0.32; Ru -3.06 -0.70 0.35; P 1.60 -0.30 -2.81"}, "at_the_top": {"neighbours": {"Ru": {"count": 7, "shortest_Å": 2.51, "mean_Å": 2.71}}, "charge_e": 0.45, "volume_Å³": 14.6, "moment_μB": 0.0, "cell's_moment_μB": 0.6, "atoms_near": "Ru 0.23 0.77 2.37; Ru 0.35 2.53 0.03; Ru -0.70 -1.68 1.80; Ru 0.35 -1.87 -1.89; P 0.08 0.16 -2.71; Ru 2.19 -0.82 1.61; Ru -1.30 1.79 -1.87; Ru -1.99 -2.13 -0.46; P 0.10 -3.23 0.12; Ru 1.57 1.92 -2.31; Ru 2.35 -2.52 -0.39; Ru 3.46 0.14 -0.49; Ru -3.09 -0.05 -1.68; Ru 2.67 1.81 1.47"}, "moving_most_across_the_top": "the guest", "at_the_end": {"neighbours": {"Ru": {"count": 8, "shortest_Å": 2.45, "mean_Å": 2.69}}, "charge_e": 0.53, "volume_Å³": 13.6, "moment_μB": 0.0}, "jump_Å": 2.44, "neighbours_left_behind": 7, "other_atoms_that_moved_over_1_Å": [], "band": [[0.0, 0.0], [0.1, 0.02], [0.5, 0.41], [0.9, 0.89], [1.4, 1.11], [2.0, 0.96], [2.4, 0.76]], "moved_with_spin": false, "rise_in_the_cell's_pressure_from_start_to_top_GPa": -0.5, "estimated_change_at_a_relaxed_volume_eV": {"barrier": -0.02}}}, {"hop": 3, "cell": 2, "between_sites_of": "Ru", "barrier_eV": {"r²SCAN": 0.31, "PBEsol": 0.39, "RPBE": 0.29}, "end_over_start_eV": {"r²SCAN": -0.32, "PBEsol": -0.18, "RPBE": -0.29}, "substitution_energy_eV": {"r²SCAN": -0.68, "PBEsol": -0.85, "RPBE": -0.64}, "binding_to_the_vacancy_eV": {"r²SCAN": 0.11, "PBEsol": 0.22, "RPBE": 0.14}, "activation_over_the_host's_own_atom_eV": {"r²SCAN": -0.47, "PBEsol": -0.48, "RPBE": -0.47}, "barrier_of_the_host's_own_atom_eV": {"r²SCAN": 0.67, "PBEsol": 0.65, "RPBE": 0.62}, "vacancy's_formation_energy_with_no_guest_eV": {"r²SCAN": 1.16, "PBEsol": 1.36, "RPBE": 1.12}, "log10_of_the_hop's_rate_per_s": {"100 °C": {"r²SCAN": 8.7, "PBEsol": 7.7, "RPBE": 9.0, "spread": 1.3}, "400 °C": {"r²SCAN": 10.8, "PBEsol": 10.2, "RPBE": 11.0, "spread": 0.8}}, "in_r²SCAN": {"with_no_vacancy": {"distance_from_the_site_Å": 0.4, "neighbours": {"P": {"count": 1, "shortest_Å": 2.5, "mean_Å": 2.5}, "Ru": {"count": 7, "shortest_Å": 2.41, "mean_Å": 2.52}}, "charge_e": 0.68, "volume_Å³": 11.0, "moment_μB": 0.0}, "at_the_start": {"neighbours": {"P": {"count": 1, "shortest_Å": 2.49, "mean_Å": 2.49}, "Ru": {"count": 6, "shortest_Å": 2.4, "mean_Å": 2.5}}, "charge_e": 0.72, "volume_Å³": 11.8, "moment_μB": 0.0, "atoms_near": "Ru -0.98 -0.10 -2.19; Ru 1.01 -1.65 1.50; Ru 2.30 0.61 0.60; Ru -0.84 -2.27 -0.55; Ru -1.79 -0.84 1.50; P 0.57 2.40 0.33; Ru -2.33 1.40 -0.46; P -2.72 -0.92 -0.70; Ru -0.52 2.52 -1.94; P 0.78 -1.42 -3.00; Ru 0.76 1.96 2.69; P 1.79 -2.95 -0.30; Ru 1.33 0.97 -3.20"}, "at_the_top": {"neighbours": {"P": {"count": 1, "shortest_Å": 2.51, "mean_Å": 2.51}, "Ru": {"count": 4, "shortest_Å": 2.32, "mean_Å": 2.38}}, "charge_e": 0.85, "volume_Å³": 12.1, "moment_μB": 0.0, "atoms_near": "Ru -1.38 0.07 -1.87; Ru 1.96 0.81 0.95; Ru 0.63 -1.48 1.83; Ru -1.37 -2.02 -0.12; P 0.04 2.44 0.58; P 0.33 -1.26 -2.76; P 1.46 -2.72 -0.02; P -3.10 -0.54 -0.08; Ru -2.71 1.73 -0.18; Ru 0.92 1.16 -2.91; Ru -2.27 -1.06 2.14; Ru -0.91 2.71 -1.71; Ru 1.65 2.96 -0.90; Ru 3.10 0.96 -1.51"}, "moving_most_across_the_top": "the guest", "at_the_end": {"neighbours": {"P": {"count": 1, "shortest_Å": 2.63, "mean_Å": 2.63}, "Ru": {"count": 7, "shortest_Å": 2.33, "mean_Å": 2.59}}, "charge_e": 0.83, "volume_Å³": 11.2, "moment_μB": 0.0}, "jump_Å": 1.68, "neighbours_left_behind": 3, "other_atoms_that_moved_over_1_Å": [], "band": [[0.0, 0.0], [0.1, 0.08], [0.6, 0.34], [1.2, 0.31], [1.6, 0.21], [1.6, 0.05], [1.6, -0.03], [1.7, -0.1]], "other_bands'_tops_eV": ["0.47"], "moved_with_spin": false, "rise_in_the_cell's_pressure_from_start_to_top_GPa": 0.62, "estimated_change_at_a_relaxed_volume_eV": {"barrier": 0.03}}}, {"hop": 4, "cell": 3, "between_sites_of": "Ru", "barrier_eV": {"r²SCAN": 0.35, "PBEsol": 0.28, "RPBE": 0.33}, "end_over_start_eV": {"r²SCAN": -0.57, "PBEsol": -0.57, "RPBE": -0.55}, "substitution_energy_eV": {"r²SCAN": -1.16, "PBEsol": -1.32, "RPBE": -1.12}, "binding_to_the_vacancy_eV": {"r²SCAN": 0.05, "PBEsol": 0.1, "RPBE": 0.05}, "activation_over_the_host's_own_atom_eV": {"r²SCAN": -0.69, "PBEsol": -0.73, "RPBE": -0.69}, "barrier_of_the_host's_own_atom_eV": {"r²SCAN": 1.0, "PBEsol": 0.92, "RPBE": 0.97}, "vacancy's_formation_energy_with_no_guest_eV": {"r²SCAN": 1.51, "PBEsol": 1.84, "RPBE": 1.46}, "log10_of_the_hop's_rate_per_s": {"100 °C": {"r²SCAN": 8.2, "PBEsol": 9.1, "RPBE": 8.5, "spread": 0.9}, "400 °C": {"r²SCAN": 10.5, "PBEsol": 11.0, "RPBE": 10.7, "spread": 0.5}}, "in_r²SCAN": {"with_no_vacancy": {"distance_from_the_site_Å": 0.1, "neighbours": {"P": {"count": 1, "shortest_Å": 2.49, "mean_Å": 2.49}, "Ru": {"count": 9, "shortest_Å": 2.37, "mean_Å": 2.61}}, "charge_e": 0.72, "volume_Å³": 10.3, "moment_μB": 0.0}, "at_the_start": {"neighbours": {"P": {"count": 1, "shortest_Å": 2.48, "mean_Å": 2.48}, "Ru": {"count": 8, "shortest_Å": 2.36, "mean_Å": 2.6}}, "charge_e": 0.75, "volume_Å³": 11.0, "moment_μB": 0.0, "atoms_near": "Ru -1.44 1.82 -0.44; Ru -1.16 -0.70 -2.03; Ru 0.80 -2.20 -0.73; P 1.20 -1.23 1.79; Ru 1.35 2.09 -0.17; Ru -1.01 -0.54 2.23; Ru 2.26 0.05 -1.43; Ru 1.26 1.18 2.39; Ru 0.15 1.59 -2.50; Ru -3.20 0.27 0.94; Ru -1.54 2.01 2.20; P -3.13 0.44 -1.30; Ru 3.08 -1.65 0.36"}, "at_the_top": {"neighbours": {"Ru": {"count": 6, "shortest_Å": 2.28, "mean_Å": 2.51}}, "charge_e": 1.02, "volume_Å³": 11.3, "moment_μB": 0.0, "cell's_moment_μB": 0.4, "atoms_near": "Ru -0.11 0.08 2.28; Ru -0.20 -0.07 -2.30; Ru -0.42 2.34 -0.62; Ru 1.76 -1.48 -0.96; Ru -2.26 0.92 0.75; P 2.14 -0.38 1.53; P -2.21 1.12 -1.51; Ru 0.89 -2.33 1.60; Ru -0.61 2.66 2.03; Ru -2.46 -1.18 2.17; P 0.43 -2.41 -2.60"}, "moving_most_across_the_top": "the guest", "at_the_end": {"neighbours": {"Ru": {"count": 9, "shortest_Å": 2.36, "mean_Å": 2.59}}, "charge_e": 0.62, "volume_Å³": 11.1, "moment_μB": 0.0}, "jump_Å": 2.8, "neighbours_left_behind": 6, "other_atoms_that_moved_over_1_Å": [], "band": [[0.0, 0.0], [0.0, 0.05], [0.1, 0.01], [0.6, 0.19], [1.2, 0.27], [1.7, 0.16], [2.2, -0.3], [2.6, -0.63], [2.7, -0.63], [2.8, -0.59], [2.8, -0.61]], "band's_warnings": ["neb_end_point"], "moved_with_spin": false, "rise_in_the_cell's_pressure_from_start_to_top_GPa": 0.03, "estimated_change_at_a_relaxed_volume_eV": {"barrier": 0.0}}}], "run_times": ["r²SCAN relaxations and elastic bands in our DFT code, for a hop into a vacancy, 4 runs (99 atoms): 25 to 40 s each on one H200.", "searches for lower electronic states, and single points in r²SCAN, PBEsol and RPBE, in our DFT code, 6 runs (99 to 100 atoms): 35 to 132 s each on one H200.", "a search for paths on the learned potential PET-MAD-S 1.6, 4 runs (99 atoms): 708 to 943 s each on 4 vCPUs (AMD EPYC).", "r²SCAN relaxations and elastic bands in our DFT code, for a hop into a vacancy, 4 runs (99 atoms): 25 to 68 s each on one H100.", "searches for lower electronic states, and single points in r²SCAN, PBEsol and RPBE, in our DFT code, 9 runs (99 to 100 atoms): 33 to 115 s each on one H100.", "r²SCAN relaxations in our DFT code, of a guest on the host's site, 4 runs (100 atoms): 109 to 589 s each on 8 vCPUs (AMD EPYC, Intel Xeon).", "r²SCAN relaxation of an element's crystal in our DFT code, 2 runs (2 atoms): 6 to 12 s each on 8 vCPUs (AMD EPYC).", "PBEsol relaxation of an element's crystal in our DFT code, 2 runs (2 atoms): 5 to 9 s each on 8 vCPUs (AMD EPYC).", "RPBE relaxation of an element's crystal in our DFT code, 2 runs (2 atoms): 6 to 8 s each on 8 vCPUs (AMD EPYC)."]}